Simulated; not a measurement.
{"formula": "MnVO4", "space_group": "Pc", "property": "effective masses", "method": {"name": "r²SCAN+U without spin–orbit coupling or phonons, as the bare bands' conductivity masses, averaged over each edge's carriers at 300 K", "program": "The DFT code and BoltzTraP2 26.3.1"}, "notes": ["A carrier's mass is the harmonic mean over directions.", "The distance to the next band is the least at one k-point, among the states within 0.1 eV of the edge.", "A density-of-states mass is that of one band with both spins which would hold as many carriers.", "The moments are held in their order, which a real crystal may have lost at 300 K. Another order, even of nearly the same energy, can halve or double a heavy mass.", "These masses can depend strongly on the U, and with the same U two codes differed by a quarter in one of our tests. Real carriers in such a crystal may hop as small polarons, which are left out.", "Coordinates of k are in the reciprocal axes of the conventional cell.", "The remaining notes are on the crystal's structure and ground state.", "In our tests on oxides, the gap in r²SCAN with a U missed measured ones by 0.5 eV on average, and was about as often too wide as too narrow.", "r²SCAN+U can choose the wrong magnetic order, or give one to a crystal that really has none.", "With a U, an order of the d orbitals can distort a crystal far more than it really does."], "caution": "Some of these results are doubtful; see the notes after them.", "values": {"electron_mass_mₑ": 1.7, "electron_masses_by_direction_mₑ": {"along b": 1.1, "at 6° from [101]": 1.5, "at 3° from [10−1]": 5.2}, "electron_density_of_states_mass_mₑ": 1.4, "effective_density_of_conduction_states_at_300_K_per_cm3": 4.4e+19, "conduction_bottom_at": "Γ", "distance_to_the_next_conduction_band_of_its_spin_eV": 0.46, "distance_to_the_conduction_bottom_of_the_other_spin_eV": 0.75, "hole_mass_mₑ": 4.6, "hole_masses_by_direction_mₑ": {"at 16° from the normal to the ab plane": 3.8, "along b": 4.8, "at 16° from a": 5.8}, "hole_density_of_states_mass_mₑ": 5.8, "effective_density_of_valence_states_at_300_K_per_cm3": 3.5e+20, "valence_top_at": "near k = (0.43, 0.02, 0.33)", "distance_to_the_next_valence_band_of_its_spin_eV": 0.0, "distance_to_the_valence_top_of_the_other_spin_eV": 1.25}, "structure": {"cell": {"a": 4.818, "b": 4.45, "c": 5.654, "beta": 93.32}, "sites": [["Mn", "2a", 0, 0.243, 0], ["V", "2a", 0.4967, 0.2454, 0.6546], ["O", "2a", 0.1894, 0.0238, 0.7176], ["O", "2a", 0.3381, 0.4908, 0.971], ["O", "2a", 0.6563, 0.0019, 0.9714], ["O", "2a", 0.8077, 0.4576, 0.7517]], "relaxed_in": "r²SCAN+U (U = 1.7 eV on Mn and 1 eV on V)", "starting_structure": "a calculated one from the Alexandria database"}, "ground_state": {"method": "r²SCAN+U", "program": "dft", "energy_above_hull_meV_per_atom": 43, "magnetic_order": "ferromagnetic"}, "notes_on_the_results": {"notes": ["The gap of these bands, 0.58 eV, is well under HSE06's, 1.74, but HSE06 can overstate the gaps of such compounds, so either may be the nearer.", "The real crystal may be a metal, without these band edges.", "The remaining notes are on the crystal's structure and ground state.", "The crystal's relaxation began in space group Pnc2 with 12 atoms in the primitive cell, and didn't keep that symmetry.", "Another structure of this formula, one from the Materials Project in space group Imma, lies 38 meV per atom below the crystal.", "The gap depends on the magnetic order: on the k-points of the final runs in r²SCAN+U, an order with opposed spins at +17.0 meV per Mn has a gap about 0.5 eV wider than the given order's."], "on_the_method": {"known_error": "We have no test on magnets or on bands as narrow as its holes', whose masses depend strongly on the functional and the U, and whose real carriers often hop as small polarons."}}, "run_times": {"this_property": ["r²SCAN+U single point with band energies, 6 runs (12 atoms, 300 k-points, spin-polarised): from 14 s (bands at 266 k-points) to 40 s (bands at 320 k-points) on 16 vCPUs, summing to 2.5 min.", "BoltzTraP2, band interpolation and Boltzmann transport (12 atoms, 4 bands, 657 irreducible k-points): 11 s on 4 vCPUs (AMD EPYC).", "Together these used 40 vCPU-minutes."]}}